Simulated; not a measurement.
{"formula": "SrMg2AuSn", "space_group": "I4mm", "property": "Bader charges", "method": {"name": "r²SCAN, with Bader's analysis of the density", "program": "our DFT code", "known_error": "In our tests on over 100 crystals, our DFT code's and VASP's mean charges of an element differed by 0.01 e in the median, and by about 0.3 e at most, in perchlorates, where our DFT code's match a calculation with all the electrons."}, "notes": ["A Bader charge is not an oxidation state: in a salt it's usually smaller, and in an alloy it also counts how the atoms share the space.", "Our own script averages the atoms' charges, and gives any maximum of the density on a bond between two like atoms of a non-metal or metalloid to those atoms.", "Electrons between the atoms, as in an electride, count as an atom's unless the density has a maximum there.", "The values leave out spin–orbit coupling."], "structure": {"cell": {"a": 4.602, "c": 12.138}, "sites": [["Sr", "2a", 0, 0, 0], ["Mg", "4b", 0, 0.5, 0.2479], ["Au", "2a", 0, 0, 0.622], ["Sn", "2a", 0, 0, 0.3948]], "relaxed_in": "r²SCAN", "starting_structure": "a calculated one from the Open Quantum Materials Database"}, "values": {"mean_charges_e": {"Sr": 1.4, "Mg": 1.45, "Au": -2.28, "Sn": -2.03}, "mean_basin_volumes_Å3": {"Sr": 21.2, "Mg": 8.1, "Au": 44.3, "Sn": 46.9}}, "ground_state": {"method": "r²SCAN", "program": "our DFT code", "energy_above_hull_meV_per_atom": 47, "magnetic_order": "none"}, "run_times": {"this_property": ["Our DFT code, r²SCAN single point with Bader charges (5 atoms, 800 k-points): 18 s on 4 vCPUs (AMD EPYC)."]}}